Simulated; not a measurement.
{"formula": "YV2Al20", "space_group": "Fd-3m", "property": "surface energy and work function", "of": {"face": "(1 1 1)", "terminations": ["3 Al, with VAl3 at 0.47 Å beneath it as cut", "Y, with 3 Al at 0.69 Å beneath it as cut"]}, "method": {"name": "r²SCAN on a slab", "program": "dft", "known_error": "In our r²SCAN tests, work functions were 0.2 eV too low on average and up to 0.7 (37 faces of 16 crystals), and five elements' mean surface energies within 21% of measurement; compounds' are untested."}, "notes": ["The surface stress is rough: in our test on one face of a metal, it went from 0.8 to 1.9 N/m with the mesh and the thickness.", "The cut breaks 33.4 Al–Al (2.68 to 3.08 Å), 13.4 Y–Al (3.12 to 3.19 Å) and 3.3 V–Al (2.55 Å) bonds per nm², for the two new faces together.", "The slab's two sides differ, so its energy and stress are their means, and any pair of numbers is in the order of the terminations.", "The slab is bare and stoichiometric. A learned potential (PET-OMat) chose its cut and starting positions, from which r²SCAN relaxed it, with its middle held. A reconstruction may have been missed, and no other thickness was tried."], "structure": {"origin_choice": 2, "cell": {"a": 14.397}, "sites": [["Y", "8a", 0.125, 0.125, 0.125], ["V", "16d", 0.5, 0.5, 0.5], ["Al", "16c", 0, 0, 0], ["Al", "48f", 0.4868, 0.125, 0.125], ["Al", "96g", 0.0589, 0.0589, 0.3257]], "relaxed_in": "r²SCAN", "starting_structure": "a measured one from the Crystallography Open Database", "slab": {"atoms": 92, "thickness_A": 16.6, "surface_cell": {"a": 10.18, "b": 10.18, "gamma": 120.0}}}, "values": {"mean_surface_energy_J_per_m2": 1.1, "work_function_eV": [4.35, 3.64], "mean_tensile_surface_stress_averaged_over_directions_N_per_m": 2.5, "outer_atoms_move_out_from_slab_middle_A": [{"Al": 0.07}, {"Y": -0.38}]}, "ground_state": {"method": "r²SCAN", "program": "dft", "energy_above_hull_meV_per_atom": 0, "magnetic_order": "none"}, "notes_on_the_results": {"notes": ["Another cut of this face gives 1.07 J/m², as the mean of its two sides."]}, "run_times": {"this_property": ["The learned potential PET-OMat, first guess at the structure, which DFT may not use (46 atoms): 8 s on 4 vCPUs (Intel Xeon).", "The learned potential PET-OMat, screening and relaxations of candidate slabs, 5 runs: from 9 s (at most 112 atoms) to 2.6 min (at most 200 atoms, 5 faces) on 16 vCPUs, summing to 7.8 min.", "r²SCAN relaxation in a fixed cell, 7 runs (cell with vacuum): from 54 s (92 atoms, 16 k-points, 5 steps) to 3.9 min (138 atoms, 12 k-points, 5 steps) on 16 vCPUs (AMD EPYC), summing to 15 min.", "r²SCAN single point, 10 runs: from 51 s (92 atoms, 36 k-points, cell with vacuum) to 4.6 min (138 atoms, 24 k-points, cell with vacuum) on 16 vCPUs (AMD EPYC), summing to 21 min.", "Together these used 12 vCPU-hours.", "These runs were for 7 cuts of its faces together."]}}